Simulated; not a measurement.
{"property": "hyperfine couplings of a paramagnetic defect, as ESR and ENDOR would see them", "host": "α-Al₂O₃", "formula": "Al2O3", "defect": "F on a site of O next to a vacancy of O", "symbol": "F_O–v_O", "charge": 0, "spin_S": "1/2", "method": "Every coupling is calculated by DFT, and not measured, in the plane-wave PAW program VASP 6.6.1 (a patched build), with the tensors as in Szász, Hornos, Marsman and Gali (Phys. Rev. B 88, 075202). Each is under its method's name: the screened hybrid HSE06; DD-PBE0, an unscreened hybrid with a share of 1/ε∞ = 0.322 of exact exchange (with ε∞ from r²SCAN in our DFT code); the meta-GGA r²SCAN; or the GGA PBEsol. With less exact exchange a trapped carrier tends to spread further. The cell has 190 sites, on r²SCAN's lattice from our DFT code, with the Γ point alone, a cutoff of 400 eV and the PAW files Al_GW, F and O. The starting structure and the spin came from an earlier search over sites, shapes and spins, in r²SCAN and HSE06 in our DFT code. HSE06 relaxed it at that spin, aiming at forces under 0.05 eV/Å. Each method was then made self-consistent at that one structure and spin, from HSE06's orbitals. The contact term includes VASP's perturbative term for the core's polarisation at F and O, which VASP finds with a GGA's potential in every method. It leaves out the frozen core's polarisation at Al. The calculation is scalar-relativistic, with no spin–orbit coupling, and so has no g shift and no orbital term. It has no vibrations either. Nuclear spins, moments and abundances are from EasySpin's table, after Stone (IAEA INDC(NDS)-0658 and 0650).", "lab_check": "For nuclei other than transition-metal guests' own, the method passed its check against 73 measured couplings of 45 centres: HSE06's median error in a coupling's size was 7%, with 65 within 30%. DD-PBE0's was 7%, r²SCAN's 10% and PBEsol's 19%. HSE06's median error in 16 measured quadrupole couplings' sizes was 8%, and 58 of 71 centres had the point group of their source's model. Signs weren't checked, and many of the measured values were read from abstracts or from others' tables. Another 8 measured centres have no finished calculation.", "known_error": "In tests in HSE06 on a few centres, the largest coupling of the atom with the most spin changed by up to 7% in a cell twice as large (5 centres, in SiC, AlN, Si₃N₄ and HfO₂), by up to 3% with a higher cutoff and finer grids (9 centres), and by under 1% when relaxed further (10). In the first two of those tests, weaker couplings changed by up to 11% and 6%. All of those were at the Γ point. For five more centres in smaller cells of InGaZnO₄, In₂O₃ and ZnO, three of them at a mean-value point, the higher cutoff and finer grids changed none by over 4%. In narrower gaps the spin reaches further, and the errors are larger: for Se⁺ in Si, in PBEsol, 512 sites on a mesh changed the nearest Si's coupling by about 20%, and a weaker one by over a factor of two. Each PAW file was tested on a few small radicals or free ions, against all-electron X2C in PySCF in the same functional, with the coupling's operator by our own code. Each isotope below has VASP's error in a for the worst test with s-like spin, and for the worst with pure p or d spin, whose a comes from polarisation alone, where there was such a test. Those errors are percentages of the all-electron HSE06 value, and a positive one lies on the side away from zero. With p or d spin, much of r²SCAN's and PBEsol's difference from HSE06 in a is this error in the core's treatment, so b and the atoms' spins compare the functionals more fairly. The field gradients weren't tested in that way. Quadrupole couplings of B, Zn, Ga, Ge and In may be somewhat off. Searching 61 defects again, with three times the random moves, found a lower state at 7 of their 183 stable charges (4%).", "definitions": "Couplings are for H = S·A·I, with the state's whole spin S, and include the sign of the isotope's magnetic moment. The isotropic part a is the contact term. The axial part b is half of the dipolar principal value of largest size, so an axial tensor has a + 2b along its axis and a − b across it. At g = 2, 28.0 MHz splits a line by 1 mT. Vzz is the electric field gradient's principal value of largest size, and η is |Vxx − Vyy|/|Vzz|. In the methods other than HSE06, b and Vzz are from the principal values whose axes lie nearest to HSE06's. An atom's spin is the net spin, in electrons, of all the space that is nearer to it than to any other atom, so a vacancy's is shared among its neighbours. The parts by angular momentum are those within its PAW sphere, which misses much of a diffuse orbital and can take in some of a neighbour's. Places are in Å from the defect's middle. They and the axes are in the Cartesian frame of the primitive cell below. A small v is a vacancy.", "notes": ["The quadrupole coupling of Al may be somewhat too small, through its PAW file."], "structure_in_HSE06": {"in_words": "One F lies 0.34 Å from a 4-fold site of O, with 3 Al at 1.77 to 2.07 Å. A 4-fold site of O is empty, 2.94 Å from the F. Of the host's other atoms, these have drawn apart: O–Al from 1.97 to 2.64 Å.", "atoms_as_element_x_y_z_spin": ["F -0.35 -0.74 1.22 0.09", "Al 1.12 -0.24 -0.78 0.25", "Al -1.20 -2.14 1.92 0.00", "Al 1.28 2.12 -2.11 0.19", "Al -1.15 0.77 0.06 0.23", "Al 1.32 -0.68 2.26 0.00", "Al -1.10 0.77 -2.59 0.00", "O 0.33 -2.03 3.16 0.00", "O -1.88 -0.78 3.17 0.00", "O -1.80 2.01 -1.25 0.00", "O -1.88 -0.52 -1.24 0.04", "O 0.54 0.82 3.09 0.00"]}, "spin_on_all_atoms_by_element": {"HSE06": {"Al": 0.69, "F": 0.09, "O": 0.23}, "DD-PBE0": {"Al": 0.69, "F": 0.09, "O": 0.22}, "r²SCAN": {"Al": 0.69, "F": 0.09, "O": 0.22}, "PBEsol": {"Al": 0.67, "F": 0.09, "O": 0.24}}, "isotopes": {"¹⁹F": {"I": "1/2", "γ/2π_MHz/T": 40.078, "natural_abundance_percent": 100.0, "tests_on_radicals": {"with s-like spin": {"all_electron_a_in_HSE06_MHz": 999, "VASP's_error_percent": {"HSE06": -1, "r²SCAN": 7, "PBEsol": 0}}, "with pure p spin": {"all_electron_a_in_HSE06_MHz": 153, "VASP's_error_percent": {"HSE06": 32, "r²SCAN": 205, "PBEsol": 59}}, "VASP's_error_in_b_in_HSE06_percent": 1}}, "²⁷Al": {"I": "5/2", "γ/2π_MHz/T": 11.103, "Q_barn": 0.1466, "natural_abundance_percent": 100.0, "tests_on_radicals": {"with s-like spin": {"all_electron_a_in_HSE06_MHz": 640, "VASP's_error_percent": {"HSE06": -1, "r²SCAN": -5, "PBEsol": 0}}, "with pure p spin": {"all_electron_a_in_HSE06_MHz": -118, "VASP's_error_percent": {"HSE06": 4, "r²SCAN": 11, "PBEsol": -4}}, "VASP's_error_in_b_in_HSE06_percent": 0}}, "¹⁷O": {"I": "5/2", "γ/2π_MHz/T": -5.774, "Q_barn": -0.0256, "natural_abundance_percent": 0.038, "tests_on_radicals": {"with s-like spin": {"all_electron_a_in_HSE06_MHz": -275, "VASP's_error_percent": {"HSE06": 3, "r²SCAN": 15, "PBEsol": 6}}, "with pure p spin": {"all_electron_a_in_HSE06_MHz": -58.8, "VASP's_error_percent": {"HSE06": 5, "r²SCAN": 69, "PBEsol": 19}}, "VASP's_error_in_b_in_HSE06_percent": 2}}}, "about_the_shells": "No symmetry was imposed on the runs. The approximate point group has those of the crystal's operations that keep the nearby atoms within 0.07 Å (0.2 Å in a flexible network, if its bonds match), and the main spins and their couplings within 15%, in HSE06 or on a mesh if one was run. Spins and tensors are averaged over it, since the supercell and its k-point often have less symmetry than the defect. Where they split like nuclei by more than that, the group found is too low. A shell is the nuclei of one element that lie about as far from the defect's middle and whose principal values match within about 5% of the largest, by symmetry or by chance. Its values are their mean, and its place, neighbours and axis are those of one of them. Only the defect's own atoms, those with the most spin and the most strongly coupled are given, and none that lies nearly as close to the defect's image in the next cell. The values are for one frozen structure, whose spin can be gathered on fewer atoms than ESR finds. A real centre that hops or tunnels between like distortions shows their average, and one on another of the host's sites may differ.", "approximate_point_group": "C1", "shells": [{"nucleus": "¹⁹F", "count": 1, "role": "the defect's own", "place_Å": "-0.35 -0.74 1.22", "from_the_nearest_atom_with_the_most_spin_Å": 2.53, "neighbours": "3 Al at 1.77 to 2.07 Å", "spin_on_each_atom": {"HSE06": 0.087, "DD-PBE0": 0.087, "r²SCAN": 0.087, "PBEsol": 0.087}, "spin_in_its_sphere_in_HSE06": {"s": 0.011, "p": 0.029}, "isotropic_a_MHz": {"HSE06": 1152, "DD-PBE0": 1151, "r²SCAN": 1170, "PBEsol": 1198}, "core's_part_of_a_in_HSE06_MHz": -29.8, "axial_b_MHz": {"HSE06": 76.3, "DD-PBE0": 77.5, "r²SCAN": 77.8, "PBEsol": 73.2}, "principal_values_in_HSE06_MHz": [1305, 1078, 1073], "axis_of_b_in_HSE06": "-0.14 -0.51 0.85"}, {"nucleus": "²⁷Al", "count": 1, "place_Å": "-1.15 0.77 0.06", "from_the_nearest_atom_with_the_most_spin_Å": 2.62, "neighbours": "4 O at 1.84 to 1.97 Å and 1 F at 2.07 Å", "spin_on_each_atom": {"HSE06": 0.232, "DD-PBE0": 0.234, "r²SCAN": 0.233, "PBEsol": 0.218}, "spin_in_its_sphere_in_HSE06": {"s": 0.075, "p": 0.057, "d": 0.011}, "isotropic_a_MHz": {"HSE06": 712, "DD-PBE0": 714, "r²SCAN": 697, "PBEsol": 704}, "axial_b_MHz": {"HSE06": 24.8, "DD-PBE0": 25.4, "r²SCAN": 25.3, "PBEsol": 22.1}, "principal_values_in_HSE06_MHz": [761, 687, 686], "axis_of_b_in_HSE06": "0.88 -0.45 -0.19", "quadrupole_coupling_eQVzz/h_MHz": {"HSE06": -11.2, "DD-PBE0": -11.4, "r²SCAN": -11.3, "PBEsol": -10.1}, "η_in_HSE06": 0.92}, {"nucleus": "²⁷Al", "count": 1, "place_Å": "1.28 2.12 -2.11", "from_the_nearest_atom_with_the_most_spin_Å": 2.71, "neighbours": "5 O at 1.88 to 2.01 Å", "spin_on_each_atom": {"HSE06": 0.186, "DD-PBE0": 0.187, "r²SCAN": 0.191, "PBEsol": 0.173}, "spin_in_its_sphere_in_HSE06": {"s": 0.05, "p": 0.043, "d": 0.008}, "isotropic_a_MHz": {"HSE06": 476, "DD-PBE0": 478, "r²SCAN": 480, "PBEsol": 459}, "axial_b_MHz": {"HSE06": 18.2, "DD-PBE0": 18.5, "r²SCAN": 18.8, "PBEsol": 16.3}, "principal_values_in_HSE06_MHz": [512, 458, 458], "axis_of_b_in_HSE06": "0.37 0.83 -0.41", "quadrupole_coupling_eQVzz/h_MHz": {"HSE06": -6.44, "DD-PBE0": -6.61, "r²SCAN": -6.72, "PBEsol": -5.58}, "η_in_HSE06": 0.35}, {"nucleus": "²⁷Al", "count": 1, "role": "the one with the most spin in HSE06", "place_Å": "1.12 -0.24 -0.78", "neighbours": "3 O at 1.87 to 2.05 Å", "spin_on_each_atom": {"HSE06": 0.249, "DD-PBE0": 0.252, "r²SCAN": 0.254, "PBEsol": 0.241}, "spin_in_its_sphere_in_HSE06": {"s": 0.012, "p": 0.08, "d": 0.022}, "isotropic_a_MHz": {"HSE06": 95.3, "DD-PBE0": 95.4, "r²SCAN": 123, "PBEsol": 111}, "axial_b_MHz": {"HSE06": 33.2, "DD-PBE0": 33.5, "r²SCAN": 33.4, "PBEsol": 31.8}, "principal_values_in_HSE06_MHz": [162, 64.6, 59.6], "axis_of_b_in_HSE06": "-0.68 -0.21 0.71", "quadrupole_coupling_eQVzz/h_MHz": {"HSE06": -12.5, "DD-PBE0": -12.7, "r²SCAN": -12.3, "PBEsol": -11.6}, "η_in_HSE06": 0.88}, {"nucleus": "¹⁷O", "count": 1, "place_Å": "-1.88 -0.52 -1.24", "from_the_nearest_atom_with_the_most_spin_Å": 3.05, "neighbours": "4 Al at 1.85 to 2.02 Å", "spin_on_each_atom": {"HSE06": 0.039, "DD-PBE0": 0.038, "r²SCAN": 0.038, "PBEsol": 0.04}, "spin_in_its_sphere_in_HSE06": {"s": 0.004, "p": 0.022}, "isotropic_a_MHz": {"HSE06": -40.5, "DD-PBE0": -40.7, "r²SCAN": -41.0, "PBEsol": -41.9}, "core's_part_of_a_in_HSE06_MHz": 3.38, "axial_b_MHz": {"HSE06": -5.39, "DD-PBE0": -5.45, "r²SCAN": -5.47, "PBEsol": -5.13}, "principal_values_in_HSE06_MHz": [-51.3, -35.5, -34.8], "axis_of_b_in_HSE06": "0.76 0.24 0.60", "quadrupole_coupling_eQVzz/h_MHz": {"HSE06": 2.58, "DD-PBE0": 2.58, "r²SCAN": 2.44, "PBEsol": 2.41}, "η_in_HSE06": 0.48}, {"nucleus": "¹⁷O", "count": 1, "place_Å": "2.06 0.87 -3.48", "from_the_nearest_atom_with_the_most_spin_Å": 3.06, "neighbours": "4 Al at 1.85 to 2.01 Å", "spin_on_each_atom": {"HSE06": 0.042, "DD-PBE0": 0.042, "r²SCAN": 0.043, "PBEsol": 0.042}, "spin_in_its_sphere_in_HSE06": {"s": 0.004, "p": 0.023}, "isotropic_a_MHz": {"HSE06": -38.4, "DD-PBE0": -38.8, "r²SCAN": -41.2, "PBEsol": -36.7}, "core's_part_of_a_in_HSE06_MHz": 3.6, "axial_b_MHz": {"HSE06": -5.2, "DD-PBE0": -5.23, "r²SCAN": -5.44, "PBEsol": -5.04}, "principal_values_in_HSE06_MHz": [-48.7, -33.2, -33.1], "axis_of_b_in_HSE06": "-0.56 -0.01 0.83", "quadrupole_coupling_eQVzz/h_MHz": {"HSE06": 2.53, "DD-PBE0": 2.56, "r²SCAN": 2.42, "PBEsol": 2.32}, "η_in_HSE06": 0.47}, {"nucleus": "¹⁷O", "count": 1, "place_Å": "-0.19 2.13 -3.44", "from_the_nearest_atom_with_the_most_spin_Å": 3.79, "neighbours": "4 Al at 1.84 to 1.98 Å", "spin_on_each_atom": {"HSE06": 0.021, "DD-PBE0": 0.02, "r²SCAN": 0.02, "PBEsol": 0.021}, "spin_in_its_sphere_in_HSE06": {"s": 0.003, "p": 0.011}, "isotropic_a_MHz": {"HSE06": -31.6, "DD-PBE0": -31.3, "r²SCAN": -32.1, "PBEsol": -32.1}, "core's_part_of_a_in_HSE06_MHz": 1.55, "axial_b_MHz": {"HSE06": -2.76, "DD-PBE0": -2.76, "r²SCAN": -2.67, "PBEsol": -2.75}, "principal_values_in_HSE06_MHz": [-37.2, -28.9, -28.8], "axis_of_b_in_HSE06": "0.37 -0.40 0.84", "quadrupole_coupling_eQVzz/h_MHz": {"HSE06": 2.44, "DD-PBE0": 2.44, "r²SCAN": 2.35, "PBEsol": 2.29}, "η_in_HSE06": 0.51}, {"nucleus": "¹⁷O", "count": 1, "place_Å": "-0.40 2.24 0.94", "from_the_nearest_atom_with_the_most_spin_Å": 3.37, "neighbours": "4 Al at 1.85 to 1.97 Å", "spin_on_each_atom": {"HSE06": 0.021, "DD-PBE0": 0.021, "r²SCAN": 0.02, "PBEsol": 0.022}, "spin_in_its_sphere_in_HSE06": {"s": 0.003, "p": 0.012}, "isotropic_a_MHz": {"HSE06": -28.5, "DD-PBE0": -28.3, "r²SCAN": -28.8, "PBEsol": -30.2}, "core's_part_of_a_in_HSE06_MHz": 1.68, "axial_b_MHz": {"HSE06": -2.89, "DD-PBE0": -2.91, "r²SCAN": -2.92, "PBEsol": -2.78}, "principal_values_in_HSE06_MHz": [-34.3, -25.7, -25.6], "axis_of_b_in_HSE06": "0.00 0.94 0.33", "quadrupole_coupling_eQVzz/h_MHz": {"HSE06": 2.23, "DD-PBE0": 2.23, "r²SCAN": 2.13, "PBEsol": 2.09}, "η_in_HSE06": 0.54}], "agreement_between_methods": {"about": "Each is against HSE06. The overlap is 1 − Σ|s − s′|/Σ(|s| + |s′|) over all atoms, and is 1 where their spins are the same. The counts and the mean are over the shells above that have a principal value of 5 MHz or more in HSE06, and the mean is of the changes' sizes, in the principal value whose axis lies nearest to that of HSE06's largest.", "DD-PBE0": {"overlap_of_the_atoms'_spins": 0.99, "shells_with_the_same_sign_of_a": "8 of 8", "same_strongest_shell": true, "mean_change_in_the_largest_principal_value_percent": 1}, "r²SCAN": {"overlap_of_the_atoms'_spins": 0.98, "shells_with_the_same_sign_of_a": "8 of 8", "same_strongest_shell": true, "mean_change_in_the_largest_principal_value_percent": 4}, "PBEsol": {"overlap_of_the_atoms'_spins": 0.97, "shells_with_the_same_sign_of_a": "8 of 8", "same_strongest_shell": true, "mean_change_in_the_largest_principal_value_percent": 3}}, "host_crystal": {"space_group": "R-3c", "primitive_cell_Å": ["-4.7596 0.0000 0.0000", "2.3798 -4.1219 0.0000", "-2.3798 1.3740 4.3321"], "supercell_matrix": [[-2, -3, -1], [0, 2, -1], [3, 0, -1]], "nearest_image_Å": 12.7}, "run_times": ["a rough start in PBEsol or PBEsol+U, an HSE06 relaxation, and the couplings in HSE06 and then in the three other methods, in VASP (189 atoms): 4,031 s on 16 vCPUs (AMD EPYC)."]}